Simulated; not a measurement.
{"series": "A molecule parts over two of the surface's atoms (the etchant: HF; the surface: amorphous Al₂O₃ with 7.2 F per nm²; the site: 2; the cation's halogens: F; the atoms to which its halves are drawn: Al and O)", "what_changes": "the proton's relay", "about": "These values are gathered from the members' own records, and the series may have further members that aren't given here. A pair of members is compared in the methods that have both. The methods disagree on it if two put it in opposite orders, each by more than any stated margin, and it's otherwise too close to tell if one is within that margin. Signs are counted likewise. A percentage is null where the mean size is within the margin. Agreement between methods doesn't show that they're right.", "quantities": [{"quantity": "the barrier from the lowest earlier minimum on the surface to the saddle, in eV", "methods_and_checks": ["Plane-wave PAW DFT on slabs in VASP 6.6.1, with no zero-point terms. A learned potential proposed the structures, r²SCAN+rVV10 converged them, and any other method is a single point on those. This sort of step hasn't been checked against measurements. Where 17 saddles from the same search were set against experiments, mostly for small molecules on silicon and metals, r²SCAN+rVV10's energy from the gas was off by 0.38 eV on average (70% of their mean size), and too low in 16. These checks, and any counts of repeated searches, are from calculations in our DFT code, another code. The quickest 26 of 28 steps that were searched afresh in both codes had the same sort of outcome, though in one a search found only a part of the path. Their r²SCAN+rVV10 barriers and other energies differed by a mean 0.018 eV (under 2%), and by at most 0.05 eV but for two reaction energies (0.13 and 0.28 eV), whose searches probably found different products. The other 2 weren't compared. RPBE has no dispersion term, so can put a state that dispersion binds, as it does a large adsorbed molecule, far too high. The methods' agreement is therefore also counted without it."], "members": [{"member": "HF", "note": "Its own record lists a doubt.", "r²SCAN+rVV10": 0.54, "HSE06-D3(BJ)": 0.61, "rev-vdW-DF2": 0.52, "RPBE": 0.67}, {"member": "H₂O", "note": "Its own record lists a doubt. Its path starts with one bond already parted, for which no saddle was located. Its path also pulls a cation from its site.", "r²SCAN+rVV10": 0.34, "HSE06-D3(BJ)": 0.33, "rev-vdW-DF2": 0.26, "RPBE": 0.06}, {"member": "none", "note": "Its own record lists a doubt. Its path also pulls a cation from its site.", "r²SCAN+rVV10": 0.39, "HSE06-D3(BJ)": 0.44, "rev-vdW-DF2": 0.42, "RPBE": 0.49}], "agreement": {"margin": 0.03, "all methods but RPBE": {"on_each_member's_sign": {"agree": 3, "disagree": 0}, "on_each_pair's_order": {"agree": 3, "disagree": 0}}, "all methods": {"on_each_member's_sign": {"agree": 3, "disagree": 0}, "on_each_pair's_order": {"agree": 3, "disagree": 0}}, "HSE06-D3(BJ) against r²SCAN+rVV10": {"on_each_member's_sign": {"agree": 3, "disagree": 0}, "on_each_pair's_order": {"agree": 3, "disagree": 0}, "mean_difference": 0.0367, "mean_absolute_difference_as_percent_of_the_mean_size": 10.2, "mean_absolute_difference_in_changes_between_members_as_percent_of_their_mean_size": 40.0}, "rev-vdW-DF2 against r²SCAN+rVV10": {"on_each_member's_sign": {"agree": 3, "disagree": 0}, "on_each_pair's_order": {"agree": 3, "disagree": 0}, "mean_difference": -0.0233, "mean_absolute_difference_as_percent_of_the_mean_size": 10.2, "mean_absolute_difference_in_changes_between_members_as_percent_of_their_mean_size": 55.0}, "RPBE against r²SCAN+rVV10": {"on_each_member's_sign": {"agree": 3, "disagree": 0}, "on_each_pair's_order": {"agree": 3, "disagree": 0}, "mean_difference": -0.0167, "mean_absolute_difference_as_percent_of_the_mean_size": 40.2, "mean_absolute_difference_in_changes_between_members_as_percent_of_their_mean_size": 205.0}}}, {"quantity": "the largest rise on the whole way from the reactants to the products, any desorption included, in eV", "methods_and_checks": ["Plane-wave PAW DFT on slabs in VASP 6.6.1, with no zero-point terms. A learned potential proposed the structures, r²SCAN+rVV10 converged them, and any other method is a single point on those. This sort of step hasn't been checked against measurements. Where 17 saddles from the same search were set against experiments, mostly for small molecules on silicon and metals, r²SCAN+rVV10's energy from the gas was off by 0.38 eV on average (70% of their mean size), and too low in 16. These checks, and any counts of repeated searches, are from calculations in our DFT code, another code. The quickest 26 of 28 steps that were searched afresh in both codes had the same sort of outcome, though in one a search found only a part of the path. Their r²SCAN+rVV10 barriers and other energies differed by a mean 0.018 eV (under 2%), and by at most 0.05 eV but for two reaction energies (0.13 and 0.28 eV), whose searches probably found different products. The other 2 weren't compared. RPBE has no dispersion term, so can put a state that dispersion binds, as it does a large adsorbed molecule, far too high. The methods' agreement is therefore also counted without it."], "members": [{"member": "HF", "note": "Its own record lists a doubt. It includes the relay's own desorption. In r²SCAN+rVV10 its surface after the step lies 0.31 eV above the lowest product found, so a better way to the gas may need up to that much less.", "r²SCAN+rVV10": 1.12, "HSE06-D3(BJ)": 1.04, "rev-vdW-DF2": 0.98, "RPBE": 0.67}, {"member": "H₂O", "note": "Its own record lists a doubt. Its path starts with one bond already parted, for which no saddle was located. Its path also pulls a cation from its site. It includes the relay's own desorption.", "r²SCAN+rVV10": 1.31, "HSE06-D3(BJ)": 1.19, "rev-vdW-DF2": 1.15, "RPBE": 0.54}, {"member": "none", "note": "Its own record lists a doubt. Its path also pulls a cation from its site.", "r²SCAN+rVV10": 0.39, "HSE06-D3(BJ)": 0.44, "rev-vdW-DF2": 0.42, "RPBE": 0.49}], "agreement": {"margin": 0.03, "all methods but RPBE": {"on_each_member's_sign": {"agree": 3, "disagree": 0}, "on_each_pair's_order": {"agree": 3, "disagree": 0}}, "all methods": {"on_each_member's_sign": {"agree": 3, "disagree": 0}, "on_each_pair's_order": {"agree": 2, "disagree": 1}}, "HSE06-D3(BJ) against r²SCAN+rVV10": {"on_each_member's_sign": {"agree": 3, "disagree": 0}, "on_each_pair's_order": {"agree": 3, "disagree": 0}, "mean_difference": -0.05, "mean_absolute_difference_as_percent_of_the_mean_size": 8.9, "mean_absolute_difference_in_changes_between_members_as_percent_of_their_mean_size": 18.5}, "rev-vdW-DF2 against r²SCAN+rVV10": {"on_each_member's_sign": {"agree": 3, "disagree": 0}, "on_each_pair's_order": {"agree": 3, "disagree": 0}, "mean_difference": -0.09, "mean_absolute_difference_as_percent_of_the_mean_size": 11.7, "mean_absolute_difference_in_changes_between_members_as_percent_of_their_mean_size": 20.7}, "RPBE against r²SCAN+rVV10": {"on_each_member's_sign": {"agree": 3, "disagree": 0}, "on_each_pair's_order": {"agree": 2, "disagree": 1}, "mean_difference": -0.373, "mean_absolute_difference_as_percent_of_the_mean_size": 46.8, "mean_absolute_difference_in_changes_between_members_as_percent_of_their_mean_size": 94.6}}}, {"quantity": "the saddle's energy from the gas, in eV", "methods_and_checks": ["Plane-wave PAW DFT on slabs in VASP 6.6.1, with no zero-point terms. A learned potential proposed the structures, r²SCAN+rVV10 converged them, and any other method is a single point on those. This sort of step hasn't been checked against measurements. Where 17 saddles from the same search were set against experiments, mostly for small molecules on silicon and metals, r²SCAN+rVV10's energy from the gas was off by 0.38 eV on average (70% of their mean size), and too low in 16. These checks, and any counts of repeated searches, are from calculations in our DFT code, another code. The quickest 26 of 28 steps that were searched afresh in both codes had the same sort of outcome, though in one a search found only a part of the path. Their r²SCAN+rVV10 barriers and other energies differed by a mean 0.018 eV (under 2%), and by at most 0.05 eV but for two reaction energies (0.13 and 0.28 eV), whose searches probably found different products. The other 2 weren't compared. RPBE has no dispersion term, so can put a state that dispersion binds, as it does a large adsorbed molecule, far too high. The methods' agreement is therefore also counted without it."], "members": [{"member": "HF", "note": "Its own record lists a doubt.", "r²SCAN+rVV10": -1.67, "HSE06-D3(BJ)": -1.37, "rev-vdW-DF2": -1.48, "RPBE": -0.7}, {"member": "H₂O", "note": "Its own record lists a doubt. Its path starts with one bond already parted, for which no saddle was located. Its path also pulls a cation from its site.", "r²SCAN+rVV10": -2.37, "HSE06-D3(BJ)": -2.13, "rev-vdW-DF2": -2.24, "RPBE": -1.75}, {"member": "none", "note": "Its own record lists a doubt. Its path also pulls a cation from its site.", "r²SCAN+rVV10": -0.62, "HSE06-D3(BJ)": -0.46, "rev-vdW-DF2": -0.5, "RPBE": -0.13}], "agreement": {"margin": 0.03, "all methods but RPBE": {"on_each_member's_sign": {"agree": 3, "disagree": 0}, "on_each_pair's_order": {"agree": 3, "disagree": 0}}, "all methods": {"on_each_member's_sign": {"agree": 3, "disagree": 0}, "on_each_pair's_order": {"agree": 3, "disagree": 0}}, "HSE06-D3(BJ) against r²SCAN+rVV10": {"on_each_member's_sign": {"agree": 3, "disagree": 0}, "on_each_pair's_order": {"agree": 3, "disagree": 0}, "mean_difference": 0.233, "mean_absolute_difference_as_percent_of_the_mean_size": 15.0, "mean_absolute_difference_in_changes_between_members_as_percent_of_their_mean_size": 8.0}, "rev-vdW-DF2 against r²SCAN+rVV10": {"on_each_member's_sign": {"agree": 3, "disagree": 0}, "on_each_pair's_order": {"agree": 3, "disagree": 0}, "mean_difference": 0.147, "mean_absolute_difference_as_percent_of_the_mean_size": 9.4, "mean_absolute_difference_in_changes_between_members_as_percent_of_their_mean_size": 4.0}, "RPBE against r²SCAN+rVV10": {"on_each_member's_sign": {"agree": 3, "disagree": 0}, "on_each_pair's_order": {"agree": 3, "disagree": 0}, "mean_difference": 0.693, "mean_absolute_difference_as_percent_of_the_mean_size": 44.6, "mean_absolute_difference_in_changes_between_members_as_percent_of_their_mean_size": 27.4}}}, {"quantity": "the adsorption energy, in eV", "methods_and_checks": ["Plane-wave PAW DFT on slabs in VASP 6.6.1, with no zero-point terms. A learned potential proposed the structures, r²SCAN+rVV10 converged them, and any other method is a single point on those. This sort of step hasn't been checked against measurements. Where 17 saddles from the same search were set against experiments, mostly for small molecules on silicon and metals, r²SCAN+rVV10's energy from the gas was off by 0.38 eV on average (70% of their mean size), and too low in 16. These checks, and any counts of repeated searches, are from calculations in our DFT code, another code. The quickest 26 of 28 steps that were searched afresh in both codes had the same sort of outcome, though in one a search found only a part of the path. Their r²SCAN+rVV10 barriers and other energies differed by a mean 0.018 eV (under 2%), and by at most 0.05 eV but for two reaction energies (0.13 and 0.28 eV), whose searches probably found different products. The other 2 weren't compared. RPBE has no dispersion term, so can put a state that dispersion binds, as it does a large adsorbed molecule, far too high. The methods' agreement is therefore also counted without it."], "members": [{"member": "HF", "note": "Its own record lists a doubt.", "r²SCAN+rVV10": -2.21, "HSE06-D3(BJ)": -1.98, "rev-vdW-DF2": -2.0, "RPBE": -1.37}, {"member": "none", "note": "Its own record lists a doubt. Its path also pulls a cation from its site.", "r²SCAN+rVV10": -1.01, "HSE06-D3(BJ)": -0.9, "rev-vdW-DF2": -0.92, "RPBE": -0.62}], "agreement": {"margin": 0.03, "all methods but RPBE": {"on_each_member's_sign": {"agree": 2, "disagree": 0}, "on_each_pair's_order": {"agree": 1, "disagree": 0}}, "all methods": {"on_each_member's_sign": {"agree": 2, "disagree": 0}, "on_each_pair's_order": {"agree": 1, "disagree": 0}}, "HSE06-D3(BJ) against r²SCAN+rVV10": {"on_each_member's_sign": {"agree": 2, "disagree": 0}, "on_each_pair's_order": {"agree": 1, "disagree": 0}, "mean_difference": 0.17, "mean_absolute_difference_as_percent_of_the_mean_size": 10.6, "mean_absolute_difference_in_changes_between_members_as_percent_of_their_mean_size": 10.0}, "rev-vdW-DF2 against r²SCAN+rVV10": {"on_each_member's_sign": {"agree": 2, "disagree": 0}, "on_each_pair's_order": {"agree": 1, "disagree": 0}, "mean_difference": 0.15, "mean_absolute_difference_as_percent_of_the_mean_size": 9.3, "mean_absolute_difference_in_changes_between_members_as_percent_of_their_mean_size": 10.0}, "RPBE against r²SCAN+rVV10": {"on_each_member's_sign": {"agree": 2, "disagree": 0}, "on_each_pair's_order": {"agree": 1, "disagree": 0}, "mean_difference": 0.615, "mean_absolute_difference_as_percent_of_the_mean_size": 38.2, "mean_absolute_difference_in_changes_between_members_as_percent_of_their_mean_size": 37.5}}}, {"quantity": "the reaction energy, in eV", "methods_and_checks": ["Plane-wave PAW DFT on slabs in VASP 6.6.1, with no zero-point terms. A learned potential proposed the structures, r²SCAN+rVV10 converged them, and any other method is a single point on those. This sort of step hasn't been checked against measurements. Where 17 saddles from the same search were set against experiments, mostly for small molecules on silicon and metals, r²SCAN+rVV10's energy from the gas was off by 0.38 eV on average (70% of their mean size), and too low in 16. These checks, and any counts of repeated searches, are from calculations in our DFT code, another code. The quickest 26 of 28 steps that were searched afresh in both codes had the same sort of outcome, though in one a search found only a part of the path. Their r²SCAN+rVV10 barriers and other energies differed by a mean 0.018 eV (under 2%), and by at most 0.05 eV but for two reaction energies (0.13 and 0.28 eV), whose searches probably found different products. The other 2 weren't compared. RPBE has no dispersion term, so can put a state that dispersion binds, as it does a large adsorbed molecule, far too high. The methods' agreement is therefore also counted without it. A relay comes back unchanged, so it can't change this energy. Any differences here only show which forms of the surface and the product each case's search found."], "members": [{"member": "HF", "note": "Its own record lists a doubt. It's to the lowest product found, which is at another bond or site than the path. The path's own is -1.09 eV in r²SCAN+rVV10. The lowest product also has O56–Al89 parted, which its energy includes.", "r²SCAN+rVV10": -1.4, "HSE06-D3(BJ)": -1.28, "rev-vdW-DF2": -1.35, "RPBE": -1.26}, {"member": "H₂O", "note": "Its own record lists a doubt. Its path also pulls a cation from its site.", "r²SCAN+rVV10": -1.4, "HSE06-D3(BJ)": -1.28, "rev-vdW-DF2": -1.35, "RPBE": -1.26}, {"member": "none", "note": "Its own record lists a doubt. Its path also pulls a cation from its site. Its path ends as *AlF–F + H (on 1 O).", "r²SCAN+rVV10": -1.4, "HSE06-D3(BJ)": -1.28, "rev-vdW-DF2": -1.35, "RPBE": -1.26}], "agreement": {"margin": 0.03, "all methods but RPBE": {"on_each_member's_sign": {"agree": 3, "disagree": 0}, "on_each_pair's_order": {"agree": 0, "disagree": 0, "too_close_to_tell": 3}}, "all methods": {"on_each_member's_sign": {"agree": 3, "disagree": 0}, "on_each_pair's_order": {"agree": 0, "disagree": 0, "too_close_to_tell": 3}}, "HSE06-D3(BJ) against r²SCAN+rVV10": {"on_each_member's_sign": {"agree": 3, "disagree": 0}, "on_each_pair's_order": {"agree": 0, "disagree": 0, "too_close_to_tell": 3}, "mean_difference": 0.12, "mean_absolute_difference_as_percent_of_the_mean_size": 8.6, "mean_absolute_difference_in_changes_between_members_as_percent_of_their_mean_size": null}, "rev-vdW-DF2 against r²SCAN+rVV10": {"on_each_member's_sign": {"agree": 3, "disagree": 0}, "on_each_pair's_order": {"agree": 0, "disagree": 0, "too_close_to_tell": 3}, "mean_difference": 0.05, "mean_absolute_difference_as_percent_of_the_mean_size": 3.6, "mean_absolute_difference_in_changes_between_members_as_percent_of_their_mean_size": null}, "RPBE against r²SCAN+rVV10": {"on_each_member's_sign": {"agree": 3, "disagree": 0}, "on_each_pair's_order": {"agree": 0, "disagree": 0, "too_close_to_tell": 3}, "mean_difference": 0.14, "mean_absolute_difference_as_percent_of_the_mean_size": 10.0, "mean_absolute_difference_in_changes_between_members_as_percent_of_their_mean_size": null}}}]}